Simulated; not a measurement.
{"formula": "BaErAgS3", "space_group": "C2/m", "property": "elastic stiffness", "method": {"name": "r²SCAN, from the stresses under strains of about 1% with the atoms relaxed, at 0 K", "program": "our DFT code", "known_error": "In our tests of r²SCAN on semiconductors and insulators without moments, the bulk modulus was typically 6% from the measured one (167 crystals), and the shear modulus 4%, mostly too high (57)."}, "notes": ["The constants are the independent ones, in Voigt's notation, with x along a and y in the plane of a and b.", "The first three moduli are a polycrystal's, as Hill's means of Reuss's and Voigt's bounds, and they give the sound speeds and the Debye temperature. The hydrostatic bulk modulus is a single crystal's, in the limit of zero pressure. The minimum conductivity is Cahill's estimate of what vibrations alone would carry in the same solid fully disordered, at high temperature, and isn't the crystal's.", "An elastically stable crystal can still have unstable vibrations.", "With 4f held in the core, any softening from those electrons' order or their response to a strain is left out. In our tests on 19 such crystals of trivalent lanthanides, eight of them elements, the bulk modulus was typically 4% from the measured one.", "The remaining notes are on the crystal's structure and ground state.", "Er is calculated as trivalent, with its 4f electrons held in the core, so their moment and levels are left out. Its PAW file is pslibrary's, regenerated with an added f projector that was set by agreement with VASP.", "r²SCAN puts Cu's and Ag's filled d levels too high, so such a compound's gap is typically 0.6 to 1.1 eV too narrow, and can close."], "structure": {"cell": {"a": 17.442, "b": 4.03, "c": 8.553, "beta": 102.87}, "sites": [["Ag", "4i", 0.0188, 0, 0.7104], ["Ba", "4i", 0.3642, 0, 0.9296], ["Er", "4i", 0.3363, 0, 0.4198], ["S", "2a", 0, 0, 0], ["S", "2d", 0, 0.5, 0.5], ["S", "4i", 0.1748, 0, 0.3707], ["S", "4i", 0.1763, 0, 0.7997]], "relaxed_in": "r²SCAN", "starting_structure": "a measured one from the Crystallography Open Database"}, "values": {"bulk_modulus_GPa": 62.5, "shear_modulus_GPa": 30.8, "young_modulus_GPa": 79.4, "poisson_ratio": 0.29, "elastically_stable": true, "elastic_constants_GPa": {"C11": 106, "C12": 35.0, "C13": 41.1, "C22": 112, "C23": 45.5, "C33": 103, "C44": 38.1, "C55": 23.9, "C66": 28.5, "C15": 2.0, "C25": -1.5, "C35": -2.3, "C46": -2.1}, "density_g_per_cm3": 5.76, "hydrostatic_bulk_modulus_GPa": 62.5, "bulk_modulus_bounds_GPa": [62.5, 62.6], "shear_modulus_bounds_GPa": [30.3, 31.3], "universal_anisotropy_index": 0.17, "bulk_over_shear_modulus": 2.03, "young_moduli_along_x_y_z_GPa": [86.0, 88.2, 76.4], "linear_compressibilities_along_x_y_z_per_TPa": [5.75, 5.04, 5.2], "longitudinal_sound_speed_km_per_s": 4.24, "transverse_sound_speed_km_per_s": 2.31, "mean_sound_speed_km_per_s": 2.58, "debye_temperature_K": 265, "minimum_lattice_thermal_conductivity_W_per_m_K": 0.59}, "ground_state": {"method": "r²SCAN", "program": "our DFT code", "energy_above_hull_meV_per_atom": 11, "magnetic_order_without_4f_moments": "none"}, "run_times": {"this_property": ["Our DFT code, r²SCAN relaxation in a fixed cell for the elastic constants, 9 runs (12 atoms, 80 k-points): from 10 s (3 steps) to 24 s (5 steps) on 16 vCPUs (AMD EPYC), summing to 2.6 min."]}}